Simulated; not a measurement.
{"material": "Fm-3m HfN(100) on P6/mmm TaB₂(10-12)", "family": "joints between two conductors", "design": {"substrate": "TaB2", "film": "HfN", "fit": 1}, "method": "One abrupt interface between two stoichiometric slabs in vacuum, at 0 K, with the film strained to the substrate. Indices are on the axes of each space group's standard setting. Each crystal was relaxed beforehand in r²SCAN+rVV10 in VASP. The learned potential PET-MAD ranked its faces and endings, and with D3 chose the arrangement, and but for magnetic metals and some other magnets set the film's thinning and inner displacements and each slab's far face, which DFT holds as they are. r²SCAN+rVV10 in our DFT code (PAW, 480 eV, dipole correction) relaxed up to 6 Å on each side of the interface, and the same atoms of each slab alone, for up to three pairs of endings. The values are those of the pair with the highest work of separation less the cost of its two cuts, which is the potential's less what the bare slabs gain in DFT.", "check_against_measurements": {"summary": "The works were compared with published values for 30 pairs. The 6 pairs of solid elements, whose values rest on estimated surface energies, were 0.27 J/m² off (root mean square), but the 24 of a metal on a carbide, nitride or boride, mostly measured as liquid drops and then raised by 28% (the median by which the solid metals' calculated surface energies exceed their liquids' measured surface tensions), were 1.3 J/m² too high on average, and their differences hardly beat predicting none (1.15 against 1.26 J/m²). The work functions of 41 faces, nearly all of elements, were 0.31 eV off, and 0.11 eV too low on average. Works between other compounds, and the distance, are unchecked. About a fifth of the library was added after this comparison: most of its magnets, ordered alloys and semimetals, every crystal of over 24 atoms, and those with Pr, Nd or a noble gas.", "properties": {"work of separation": {"bar": "missed, with an error in a change of 1.18 J/m², against a bar of 0.45 and 1.44 for predicting no change", "least_change_taken_as_resolved": "1.45 J/m²"}, "contact potential": {"bar": "missed, with an error in a change of 0.41 eV, against a bar of 0.30 and 0.82 for predicting no change", "least_change_taken_as_resolved": "0.45 eV"}}}, "warnings": ["Nothing tests how far the two crystals would react in time, or whether this interface could be grown. Other faces, endings or oxygen contents can give very different values."], "substrate": {"formula": "TaB2", "space_group": "P6/mmm", "lattice_lengths_A": [3.082, 3.082, 3.31], "face": "(10-12)", "cells_in_the_ending": 1, "outer_planes_before_relaxing": "Ta, B at 0.5 Å, B at 0.9 Å, Ta at 1.4 Å", "on_the_relaxed_bare_face": "each element's outermost atom lies at a depth of 0.0 Å for Ta and 0.0 Å for B", "bare_work_function_eV": 4.14}, "film": {"formula": "HfN", "space_group": "Fm-3m", "lattice_lengths_A": [4.514, 4.514, 4.514], "face": "(100)", "cells_in_the_ending": 1, "outer_planes_before_relaxing": "HfN, HfN at 2.3 Å", "on_the_relaxed_bare_face": "each element's outermost atom lies at a depth of 0.0 Å for N and 0.2 Å for Hf", "note": "The lattice lengths are the unstrained crystal's, and the bare levels the strained film's.", "bare_work_function_eV": 2.25}, "fit": "2 cells of HfN(100) on 1 of TaB₂(10-12), with [011] along [1-210], in 19.4 Å² and 48 atoms; the film is strained by −1.6% and −3.5% in the plane and +1.0% along its normal", "values": {"work_of_separation_J_per_m2": 4.18, "shortest_distance_across_A": 2.23, "contact_potential_eV": -1.89}, "standard_errors": {}, "definitions": {"work_of_separation_J_per_m2": "The energy to part the interface into two relaxed slabs, with the film still strained.", "shortest_distance_across_A": "The shortest distance between an atom of the substrate and one of the film.", "contact_potential_eV": "The film's work function less the substrate's, on the bare faces that join."}, "search": ["the learned potential PET-MAD, with D3's dispersion, relaxed 32 placings of 2 pairs of endings, and has a work of separation of 4.16 J/m² for this one", "TaB₂ ends, before relaxing and in one cell of its face, in Ta, B at 0.5 Å, B at 0.9 Å, Ta at 1.4 Å", "HfN ends, before relaxing and in one cell of its face, in HfN, HfN at 2.3 Å"], "other_endings": ["in the same DFT with TaB₂ ending in B, B at 0.5 Å, Ta at 0.9 Å, B at 1.4 Å, which ranks 1.22 J/m² behind: contact potential −2.74 eV and work of separation 3.03 J/m², with a bare work function of 4.99 eV for TaB₂ and Hf–B nearest across (its joined cell's furthest atom, of Hf, moved 0.53 Å)"], "bonding": "shortest distance across 2.23 Å (N–Ta, the film's atom first); contacts within 1.17 times their covalent radii and 0.7 Å of both atoms' shortest: N–Ta 5.2 per nm² at 2.23 Å, Hf–B 15.5 per nm² at 2.56–2.67 Å, Hf–Ta 5.2 per nm² at 3.49 Å", "structure": {"cell_A": [[3.082, 0.0, 0.0], [0.0, 6.281, 0.0], [0.0, 0.0, 38.4]], "symbols": "B B Ta B B Ta B B Ta B B Ta B B Ta B B Ta B B Ta B B Ta Hf N Hf N Hf N Hf N Hf N Hf N Hf N Hf N Hf N Hf N Hf N Hf N", "substrate_atoms": 24, "positions_from_the_learned_potential_A": [[0.0, 4.45, 7.16], [1.54, 5.24, 7.42], [1.54, 2.97, 7.99], [1.54, 0.52, 8.22], [0.0, 1.27, 8.67], [0.0, 5.21, 9.35], [0.0, 2.79, 9.78], [1.54, 3.58, 10.24], [1.54, 1.2, 10.67], [1.54, 5.12, 11.18], [0.0, 5.88, 11.63], [3.08, 3.49, 12.09], [3.08, 1.1, 12.56], [1.54, 1.85, 13.03], [1.54, 5.74, 13.49], [1.54, 3.37, 13.98], [3.08, 4.12, 14.45], [3.08, 1.75, 14.9], [3.08, 5.63, 15.34], [1.54, 0.14, 15.77], [1.54, 4.05, 16.33], [1.54, 1.7, 16.8], [3.08, 2.42, 17.21], [3.08, 0.12, 17.52], [0.0, 3.55, 31.01], [1.54, 5.12, 31.24], [1.54, 5.12, 28.83], [3.08, 3.55, 28.84], [3.08, 3.55, 26.56], [1.54, 5.13, 26.56], [1.54, 5.13, 24.28], [3.08, 3.55, 24.32], [3.08, 3.53, 22.04], [1.54, 5.13, 21.96], [1.54, 5.06, 19.65], [3.08, 3.52, 19.91], [0.0, 0.41, 31.01], [1.54, 1.98, 31.24], [1.54, 1.98, 28.83], [3.08, 0.41, 28.84], [3.08, 0.41, 26.56], [1.54, 1.98, 26.56], [1.54, 1.98, 24.3], [3.08, 0.41, 24.25], [3.08, 0.43, 21.94], [1.54, 1.97, 21.98], [1.54, 2.06, 19.27], [3.08, 0.43, 19.73]], "relaxed_positions_A": [[0.0, 4.45, 7.16], [1.54, 5.24, 7.42], [1.54, 2.97, 7.99], [1.54, 0.52, 8.22], [0.0, 1.27, 8.67], [0.0, 5.21, 9.35], [0.0, 2.79, 9.78], [1.54, 3.58, 10.24], [1.54, 1.2, 10.67], [1.54, 5.12, 11.18], [0.0, 5.88, 11.63], [3.08, 3.49, 12.09], [3.08, 1.11, 12.55], [1.54, 1.87, 13.02], [1.54, 5.76, 13.48], [1.54, 3.39, 13.98], [3.08, 4.13, 14.44], [3.08, 1.75, 14.89], [3.08, 5.64, 15.36], [1.54, 0.14, 15.79], [1.54, 4.04, 16.3], [1.54, 1.73, 16.81], [3.08, 2.45, 17.22], [3.08, 0.16, 17.53], [0.0, 3.53, 31.0], [1.55, 5.1, 31.23], [1.54, 5.1, 28.83], [3.08, 3.53, 28.84], [3.08, 3.53, 26.56], [1.54, 5.1, 26.56], [1.54, 5.1, 24.25], [3.08, 3.53, 24.33], [3.08, 3.51, 22.03], [1.54, 5.1, 21.93], [1.54, 5.03, 19.65], [3.08, 3.49, 19.88], [0.0, 0.39, 31.0], [1.55, 1.96, 31.23], [1.54, 1.96, 28.83], [3.08, 0.39, 28.84], [3.08, 0.39, 26.56], [1.54, 1.96, 26.56], [1.54, 1.96, 24.27], [3.08, 0.39, 24.28], [3.08, 0.4, 21.95], [1.54, 1.94, 21.93], [1.54, 2.02, 19.35], [3.08, 0.39, 19.74]], "largest_force_eV_per_A": 0.046}, "run_times": ["structure search with the learned potential PET-MAD and D3 (48 atoms): 138 s on 16 vCPUs (AMD EPYC).", "r²SCAN+rVV10 relaxation of a slab in our DFT code, 4 runs (24 to 48 atoms): 32 to 258 s each on 16 vCPUs (AMD EPYC, Intel Xeon).", "r²SCAN+rVV10 single point of a slab in our DFT code, 4 runs (24 to 48 atoms): 12 to 206 s each on 16 vCPUs (AMD EPYC, Intel Xeon).", "r²SCAN+rVV10 relaxation of a slab in our DFT code (24 atoms): 234 s on 16 vCPUs (Intel Xeon).", "r²SCAN+rVV10 single point of a slab in our DFT code (24 atoms): 182 s on 16 vCPUs (Intel Xeon)."]}